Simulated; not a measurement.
{"formula": "BiNbO4", "space_group": "Pnna", "property": "band gap under pressure", "method": {"name": "r²SCAN, from cells of slightly less and more volume with the shape and atoms relaxed, at 0 K", "program": "dft", "known_error": "In our tests of r²SCAN on nine mostly stiff crystals without moments, the gap's dE/d ln V was on average 1.0 eV from the measured one and its dE/dP 7 meV per GPa, though a soft crystal's error per GPa can be many times that."}, "notes": ["The slopes leave out spin–orbit coupling, which can change them.", "The remaining notes are on the crystal's structure and ground state.", "With spin–orbit coupling a gap in r²SCAN is usually too narrow, so it needn't be nearer the real one than the gap without."], "caution": "Some of these results are doubtful; see the notes after them.", "structure": {"cell": {"a": 5.709, "b": 11.725, "c": 5.017}, "sites": [["Bi", "4c", 0.25, 0, 0.2183], ["Nb", "4d", 0.6514, 0.25, 0.25], ["O", "8e", 0.0826, 0.0985, 0.914], ["O", "8e", 0.1426, 0.6943, 0.0041]], "relaxed_in": "r²SCAN", "starting_structure": "a measured one from the Crystallography Open Database"}, "values": {"gap_slope_with_pressure_meV_per_GPa": -2.8, "gap_slope_with_log_volume_eV": 0.25, "least_direct_gap_slope_with_log_volume_eV": -0.06, "hydrostatic_bulk_modulus_GPa": 88.6}, "ground_state": {"method": "r²SCAN", "program": "dft", "energy_above_hull_meV_per_atom": 0, "band_gap_eV": 3.47, "band_gap_with_spin_orbit_eV": 3.25, "magnetic_order": "none"}, "notes_on_the_results": {"notes": ["With 2% less and more volume (steps of 0.02 in ln V), and the shape and atoms relaxed, the pressure changes by +1.87 and −1.67 GPa, which is a bulk modulus of 88.6 GPa. Each 1% of volume changes a by 0.34%, b by 0.33% and c by 0.33%.", "The r²SCAN gap changes by −5 meV when squeezed and by +5 meV when stretched, so dE/d ln V is 0.25 eV and dE/dP is −2.8 meV per GPa.", "The least direct gap changes by +2 meV when squeezed and by −1 meV when stretched, so its dE/d ln V is −0.06 eV and its dE/dP is 0.7 meV per GPa.", "A slope of under 1 eV in the volume is within the method's error, so even its sign is unsure.", "The remaining notes are on the crystal's structure and ground state.", "Without spin–orbit coupling, a wide gap in r²SCAN of an oxide of Bi is typically within about 10% of the measured edge of absorption."]}, "run_times": {"this_property": ["r²SCAN relaxation in a fixed cell, 6 runs (24 atoms, 120 k-points): from 23 s (2 steps) to 2.1 min (8 steps) on 16 vCPUs, summing to 6.8 min.", "r²SCAN single point with band energies, 3 runs (24 atoms, 24 k-points): from 13 s to 15 s (both of those: bands at 42 k-points) on 16 vCPUs, summing to 41 s.", "Together these used 2.0 vCPU-hours."]}}